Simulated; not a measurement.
{"material": "amorphous Dy₀.₆Zr₀.₄O₁.₇ on GaN", "family": "amorphous insulators on GaN and silicon carbide", "design": {"channel": "GaN", "host": "Dy", "guest": "Zr", "share": 0.4, "nitrogen": 0}, "what": "one periodic stack of amorphous Dy₀.₆Zr₀.₄O₁.₇ and GaN(0001), with two interfaces", "formula": "Dy24Ga120Zr16H18N120O77", "method": "Quenched from the melt with the learned potential PET-MAD, and partly relaxed in r²SCAN (our DFT code) with the channel's inner planes held. The barriers use this stack's line-up, HSE06 edges for the channel, and dielectric-dependent PBE0 edges for the vibrating glass. The channel is two mirrored halves, whose backs are capped with hydrogen and face each other across a gap.", "check_against_measurements": {"summary": "Barriers for holes were compared with 18 photoemission values from three groups, mostly of simple oxides on GaN. A change of insulator within one group's values was 0.63 eV off, against 1.03 eV for predicting no change, but among the metal oxides alone it was hardly better than predicting no change. Barriers for electrons failed the same check (1.6 eV off, no better than no change), and oxynitrides, the interface's own dipole and the other properties are unchecked.", "properties": {"barrier for holes": {"bar": "missed, with an error in a change of 0.63 eV, where 0.5 was allowed and predicting no change gives 1.03", "least_change_taken_as_resolved": "0.65 eV"}}, "failed": {"barrier for electrons": "an error in a change of 1.63 eV, against a bar of 0.50 and 1.60 for predicting no change"}}, "known_limit": "Against 12 measured cases on GaN and SiC, ten of this method's conduction edges were within about 0.8 eV, as often high as low. MgO's was about 3 eV too low, and that of an oxide of Al and Ti 1.5 eV too high. So a change in the barrier for electrons between insulators was no better than predicting none. Where our DFT code holds a lanthanide's 4f shell in the core, it uses pslibrary's PAW files with an added f projector. That projector was set by agreement with VASP, so a repeat in VASP isn't wholly independent.", "caveats": ["The learned potential treated Dy as Y. DFT has Dy with its 4f shell in the core, so the edges leave out any 4f levels.", "By our own rule, a cell is partly crystallised if its cations' strongest Bragg peak is over half a perfect crystal's. Glassy ones have 0.15 to 0.4 of it, and some lie between.", "The hybrid's gaps of these glasses can miss those of real films by about 2 eV either way. Silica's is 9.9 eV against a measured 8.9 (Afanas'ev and Stesmans, 2000), and MgO's barriers on GaN are 2.3 eV for holes and 0.1 for electrons, against a measured 1.2 and 2.8 (Supardan and colleagues, 2019)."], "quench_ps": 13.8, "partly_crystallised": false, "strongest_bragg_peak_of_the_cations": 0.303, "barriers_ev": {"electrons": 1.033, "holes": 1.598}, "r2scan_gap_at_one_k_point_ev": 2.195, "largest_force_left_ev_angstrom": 0.142, "structure_from_learned_potential": {"lattice_angstrom": [[9.567, 5.524, 0.0], [-9.567, 5.524, 0.0], [0.0, 0.0, 45.465]], "sites_fractional": [["Ga", 0.9953, 0.494, 0.6181], ["Ga", 0.163, 0.8266, 0.6188], ["Ga", 0.9998, 0.9976, 0.6171], ["Ga", 0.1639, 0.3328, 0.6156], ["Ga", 0.3345, 0.6663, 0.616], ["Ga", 0.3298, 0.1666, 0.6179], ["Ga", 0.4999, 0.5015, 0.6184], ["Ga", 0.6709, 0.8326, 0.6163], ["Ga", 0.4929, 0.9971, 0.6149], ["Ga", 0.661, 0.3235, 0.6189], ["Ga", 0.8304, 0.6615, 0.6196], ["Ga", 0.8239, 0.1587, 0.6131], ["N", 0.1638, 0.6616, 0.6035], ["N", 0.3243, 0.9967, 0.6029], ["N", 0.1635, 0.1643, 0.6028], ["N", 0.3329, 0.4989, 0.6027], ["N", 0.5029, 0.8334, 0.6029], ["N", 0.4989, 0.333, 0.6045], ["N", 0.6672, 0.6634, 0.6033], ["N", 0.8347, 0.9958, 0.6017], ["N", 0.6597, 0.163, 0.6011], ["N", 0.8281, 0.495, 0.6046], ["N", 0.9969, 0.8281, 0.6045], ["N", 0.9942, 0.3292, 0.6026], ["Ga", 0.1661, 0.6662, 0.5604], ["Ga", 0.3313, 0.9996, 0.5602], ["Ga", 0.1663, 0.166, 0.56], ["Ga", 0.3339, 0.5, 0.5599], ["Ga", 0.5008, 0.8335, 0.5598], ["Ga", 0.5002, 0.3334, 0.561], ["Ga", 0.667, 0.6657, 0.5604], ["Ga", 0.8338, 0.9989, 0.5593], ["Ga", 0.6654, 0.167, 0.5591], ["Ga", 0.8324, 0.4994, 0.5611], ["Ga", 0.9995, 0.8322, 0.5609], ["Ga", 0.9997, 0.3337, 0.5597], ["N", 0.0, 0.5, 0.5459], ["N", 0.1667, 0.8333, 0.5459], ["N", 0.0, 0.0, 0.5459], ["N", 0.1667, 0.3333, 0.5459], ["N", 0.3333, 0.6667, 0.5459], ["N", 0.3333, 0.1667, 0.5459], ["N", 0.5, 0.5, 0.5459], ["N", 0.6667, 0.8333, 0.5459], ["N", 0.5, 0.0, 0.5459], ["N", 0.6667, 0.3333, 0.5459], ["N", 0.8333, 0.6667, 0.5459], ["N", 0.8333, 0.1667, 0.5459], ["Ga", 0.0, 0.5, 0.5029], ["Ga", 0.1667, 0.8333, 0.5029], ["Ga", 0.0, 0.0, 0.5029], ["Ga", 0.1667, 0.3333, 0.5029], ["Ga", 0.3333, 0.6667, 0.5029], ["Ga", 0.3333, 0.1667, 0.5029], ["Ga", 0.5, 0.5, 0.5029], ["Ga", 0.6667, 0.8333, 0.5029], ["Ga", 0.5, 0.0, 0.5029], ["Ga", 0.6667, 0.3333, 0.5029], ["Ga", 0.8333, 0.6667, 0.5029], ["Ga", 0.8333, 0.1667, 0.5029], ["N", 0.1667, 0.6667, 0.4888], ["N", 0.3333, 1.0, 0.4888], ["N", 0.1667, 0.1667, 0.4888], ["N", 0.3333, 0.5, 0.4888], ["N", 0.5, 0.8333, 0.4888], ["N", 0.5, 0.3333, 0.4888], ["N", 0.6667, 0.6667, 0.4888], ["N", 0.8333, 1.0, 0.4888], ["N", 0.6667, 0.1667, 0.4888], ["N", 0.8333, 0.5, 0.4888], ["N", 0.0, 0.8333, 0.4888], ["N", 1.0, 0.3333, 0.4888], ["Ga", 0.1667, 0.6667, 0.4458], ["Ga", 0.3333, 1.0, 0.4458], ["Ga", 0.1667, 0.1667, 0.4458], ["Ga", 0.3333, 0.5, 0.4458], ["Ga", 0.5, 0.8333, 0.4458], ["Ga", 0.5, 0.3333, 0.4458], ["Ga", 0.6667, 0.6667, 0.4458], ["Ga", 0.8333, 1.0, 0.4458], ["Ga", 0.6667, 0.1667, 0.4458], ["Ga", 0.8333, 0.5, 0.4458], ["Ga", 0.0, 0.8333, 0.4458], ["Ga", 1.0, 0.3333, 0.4458], ["N", 0.0, 0.5, 0.4317], ["N", 0.1667, 0.8333, 0.4317], ["N", 0.0, 0.0, 0.4317], ["N", 0.1667, 0.3333, 0.4317], ["N", 0.3333, 0.6667, 0.4317], ["N", 0.3333, 0.1667, 0.4317], ["N", 0.5, 0.5, 0.4317], ["N", 0.6667, 0.8333, 0.4317], ["N", 0.5, 0.0, 0.4317], ["N", 0.6667, 0.3333, 0.4317], ["N", 0.8333, 0.6667, 0.4317], ["N", 0.8333, 0.1667, 0.4317], ["Ga", 0.0, 0.5, 0.3886], ["Ga", 0.1667, 0.8333, 0.3886], ["Ga", 0.0, 0.0, 0.3886], ["Ga", 0.1667, 0.3333, 0.3886], ["Ga", 0.3333, 0.6667, 0.3886], ["Ga", 0.3333, 0.1667, 0.3886], ["Ga", 0.5, 0.5, 0.3886], ["Ga", 0.6667, 0.8333, 0.3886], ["Ga", 0.5, 0.0, 0.3886], ["Ga", 0.6667, 0.3333, 0.3886], ["Ga", 0.8333, 0.6667, 0.3886], ["Ga", 0.8333, 0.1667, 0.3886], ["N", 0.1667, 0.6667, 0.3745], ["N", 0.3333, 1.0, 0.3745], ["N", 0.1667, 0.1667, 0.3745], ["N", 0.3333, 0.5, 0.3745], ["N", 0.5, 0.8333, 0.3745], ["N", 0.5, 0.3333, 0.3745], ["N", 0.6667, 0.6667, 0.3745], ["N", 0.8333, 1.0, 0.3745], ["N", 0.6667, 0.1667, 0.3745], ["N", 0.8333, 0.5, 0.3745], ["N", 0.0, 0.8333, 0.3745], ["N", 1.0, 0.3333, 0.3745], ["H", 0.3333, 1.0, 0.3521], ["H", 0.1667, 0.1667, 0.3521], ["H", 0.3333, 0.5, 0.3521], ["H", 0.5, 0.8333, 0.3521], ["H", 0.6667, 0.6667, 0.3521], ["H", 0.6667, 0.1667, 0.3521], ["H", 0.8333, 0.5, 0.3521], ["H", 0.0, 0.8333, 0.3521], ["H", 1.0, 0.3333, 0.3521], ["Ga", 0.0031, 0.5006, 0.9983], ["Ga", 0.1678, 0.8331, 0.0027], ["Ga", 0.0092, 0.0028, 0.9995], ["Ga", 0.1719, 0.3349, 0.9975], ["Ga", 0.3375, 0.6676, 0.9984], ["Ga", 0.3444, 0.1656, 0.9984], ["Ga", 0.5026, 0.4987, 0.0002], ["Ga", 0.6774, 0.8356, 0.0009], ["Ga", 0.5082, 0.9988, 0.0001], ["Ga", 0.675, 0.3281, 0.0011], ["Ga", 0.8306, 0.6613, 0.0015], ["Ga", 0.8398, 0.1617, 0.9979], ["N", 0.1707, 0.6654, 0.0138], ["N", 0.3395, 0.9986, 0.0143], ["N", 0.1768, 0.1703, 0.0129], ["N", 0.3355, 0.5002, 0.0133], ["N", 0.5055, 0.8306, 0.0136], ["N", 0.5075, 0.3332, 0.0137], ["N", 0.6675, 0.665, 0.015], ["N", 0.8426, 0.0013, 0.0146], ["N", 0.6747, 0.1621, 0.0145], ["N", 0.8386, 0.498, 0.0147], ["N", 0.9987, 0.832, 0.0144], ["N", 0.0033, 0.3328, 0.0119], ["Ga", 0.1672, 0.6657, 0.0568], ["Ga", 0.3348, 0.0007, 0.0571], ["Ga", 0.1684, 0.1678, 0.0562], ["Ga", 0.3333, 0.5, 0.0564], ["Ga", 0.5003, 0.8326, 0.0567], ["Ga", 0.5007, 0.3332, 0.0567], ["Ga", 0.6665, 0.6664, 0.0574], ["Ga", 0.8347, 0.0008, 0.0571], ["Ga", 0.6681, 0.1658, 0.0571], ["Ga", 0.8344, 0.4996, 0.0573], ["Ga", 0.9993, 0.8336, 0.0573], ["Ga", 0.0003, 0.3331, 0.0558], ["N", 0.0, 0.5, 0.0712], ["N", 0.1667, 0.8333, 0.0712], ["N", 0.0, 0.0, 0.0712], ["N", 0.1667, 0.3333, 0.0712], ["N", 0.3333, 0.6667, 0.0712], ["N", 0.3333, 0.1667, 0.0712], ["N", 0.5, 0.5, 0.0712], ["N", 0.6667, 0.8333, 0.0712], ["N", 0.5, 0.0, 0.0712], ["N", 0.6667, 0.3333, 0.0712], ["N", 0.8333, 0.6667, 0.0712], ["N", 0.8333, 0.1667, 0.0712], ["Ga", 0.0, 0.5, 0.1142], ["Ga", 0.1667, 0.8333, 0.1142], ["Ga", 0.0, 0.0, 0.1142], ["Ga", 0.1667, 0.3333, 0.1142], ["Ga", 0.3333, 0.6667, 0.1142], ["Ga", 0.3333, 0.1667, 0.1142], ["Ga", 0.5, 0.5, 0.1142], ["Ga", 0.6667, 0.8333, 0.1142], ["Ga", 0.5, 0.0, 0.1142], ["Ga", 0.6667, 0.3333, 0.1142], ["Ga", 0.8333, 0.6667, 0.1142], ["Ga", 0.8333, 0.1667, 0.1142], ["N", 0.1667, 0.6667, 0.1283], ["N", 0.3333, 1.0, 0.1283], ["N", 0.1667, 0.1667, 0.1283], ["N", 0.3333, 0.5, 0.1283], ["N", 0.5, 0.8333, 0.1283], ["N", 0.5, 0.3333, 0.1283], ["N", 0.6667, 0.6667, 0.1283], ["N", 0.8333, 1.0, 0.1283], ["N", 0.6667, 0.1667, 0.1283], ["N", 0.8333, 0.5, 0.1283], ["N", 0.0, 0.8333, 0.1283], ["N", 1.0, 0.3333, 0.1283], ["Ga", 0.1667, 0.6667, 0.1714], ["Ga", 0.3333, 1.0, 0.1714], ["Ga", 0.1667, 0.1667, 0.1714], ["Ga", 0.3333, 0.5, 0.1714], ["Ga", 0.5, 0.8333, 0.1714], ["Ga", 0.5, 0.3333, 0.1714], ["Ga", 0.6667, 0.6667, 0.1714], ["Ga", 0.8333, 1.0, 0.1714], ["Ga", 0.6667, 0.1667, 0.1714], ["Ga", 0.8333, 0.5, 0.1714], ["Ga", 0.0, 0.8333, 0.1714], ["Ga", 1.0, 0.3333, 0.1714], ["N", 0.0, 0.5, 0.1855], ["N", 0.1667, 0.8333, 0.1855], ["N", 0.0, 0.0, 0.1855], ["N", 0.1667, 0.3333, 0.1855], ["N", 0.3333, 0.6667, 0.1855], ["N", 0.3333, 0.1667, 0.1855], ["N", 0.5, 0.5, 0.1855], ["N", 0.6667, 0.8333, 0.1855], ["N", 0.5, 0.0, 0.1855], ["N", 0.6667, 0.3333, 0.1855], ["N", 0.8333, 0.6667, 0.1855], ["N", 0.8333, 0.1667, 0.1855], ["Ga", 0.0, 0.5, 0.2285], ["Ga", 0.1667, 0.8333, 0.2285], ["Ga", 0.0, 0.0, 0.2285], ["Ga", 0.1667, 0.3333, 0.2285], ["Ga", 0.3333, 0.6667, 0.2285], ["Ga", 0.3333, 0.1667, 0.2285], ["Ga", 0.5, 0.5, 0.2285], ["Ga", 0.6667, 0.8333, 0.2285], ["Ga", 0.5, 0.0, 0.2285], ["Ga", 0.6667, 0.3333, 0.2285], ["Ga", 0.8333, 0.6667, 0.2285], ["Ga", 0.8333, 0.1667, 0.2285], ["N", 0.1667, 0.6667, 0.2426], ["N", 0.3333, 1.0, 0.2426], ["N", 0.1667, 0.1667, 0.2426], ["N", 0.3333, 0.5, 0.2426], ["N", 0.5, 0.8333, 0.2426], ["N", 0.5, 0.3333, 0.2426], ["N", 0.6667, 0.6667, 0.2426], ["N", 0.8333, 1.0, 0.2426], ["N", 0.6667, 0.1667, 0.2426], ["N", 0.8333, 0.5, 0.2426], ["N", 0.0, 0.8333, 0.2426], ["N", 1.0, 0.3333, 0.2426], ["H", 0.3333, 1.0, 0.265], ["H", 0.1667, 0.1667, 0.265], ["H", 0.3333, 0.5, 0.265], ["H", 0.5, 0.8333, 0.265], ["H", 0.6667, 0.6667, 0.265], ["H", 0.6667, 0.1667, 0.265], ["H", 0.8333, 0.5, 0.265], ["H", 0.0, 0.8333, 0.265], ["H", 1.0, 0.3333, 0.265], ["O", 0.3608, 0.5513, 0.709], ["O", 0.6666, 0.2959, 0.6593], ["O", 0.1493, 0.8355, 0.9623], ["Dy", 0.9954, 0.0334, 0.8124], ["O", 0.6927, 0.4053, 0.7299], ["Zr", 0.6711, 0.0982, 0.8078], ["O", 0.8143, 0.6273, 0.9613], ["O", 0.2423, 0.3469, 0.8917], ["Dy", 0.6842, 0.1526, 0.9307], ["O", 0.371, 0.4862, 0.8258], ["O", 0.9527, 0.8221, 0.912], ["O", 0.7775, 0.3055, 0.836], ["Dy", 0.3347, 0.9351, 0.9348], ["O", 0.8409, 0.1314, 0.957], ["Dy", 0.3082, 0.0062, 0.6836], ["O", 0.1123, 0.2665, 0.8247], ["Dy", 0.104, 0.9358, 0.8761], ["O", 0.8125, 0.1052, 0.8979], ["Dy", 0.53, 0.6865, 0.9356], ["O", 0.3934, 0.2986, 0.7285], ["Zr", 0.6403, 0.1014, 0.6815], ["O", 0.817, 0.0699, 0.8324], ["O", 0.5145, 0.991, 0.8972], ["O", 0.7067, 0.2547, 0.7752], ["O", 0.6346, 0.6928, 0.7818], ["O", 0.3433, 0.6716, 0.9566], ["O", 0.9941, 0.3842, 0.7688], ["Dy", 0.173, 0.4637, 0.7965], ["O", 0.628, 0.7134, 0.8452], ["O", 0.3593, 0.1563, 0.9582], ["O", 0.3775, 0.6631, 0.7681], ["O", 0.9125, 0.8449, 0.8448], ["O", 0.319, 0.178, 0.6585], ["Zr", 0.4094, 0.4903, 0.8711], ["Dy", 0.8724, 0.1849, 0.7465], ["Dy", 0.4545, 0.8727, 0.7433], ["O", 0.0176, 0.4195, 0.8875], ["O", 0.9901, 0.4911, 0.6589], ["O", 0.5101, 0.5063, 0.9595], ["Dy", 0.2136, 0.1915, 0.9324], ["O", 0.8472, 0.9903, 0.7122], ["Zr", 0.511, 0.702, 0.6831], ["O", 0.8244, 0.2464, 0.7048], ["O", 0.4926, 0.5226, 0.659], ["O", 0.5601, 0.54, 0.9013], ["Dy", 0.8713, 0.4811, 0.7601], ["Dy", 0.013, 0.2293, 0.8715], ["O", 0.5331, 0.9189, 0.8274], ["Dy", 0.7719, 0.6946, 0.8832], ["Zr", 0.0957, 0.806, 0.7375], ["Zr", 0.5302, 0.2337, 0.7486], ["O", 0.116, 0.2575, 0.7157], ["O", 0.1986, 0.0833, 0.8384], ["Dy", 0.171, 0.638, 0.684], ["Dy", 0.1688, 0.5086, 0.9295], ["O", 0.6913, 0.9838, 0.7681], ["O", 0.5547, 0.897, 0.7003], ["Dy", 0.6412, 0.4387, 0.9357], ["Zr", 0.9906, 0.689, 0.9375], ["O", 0.9783, 0.0796, 0.7646], ["Dy", 0.3233, 0.3525, 0.684], ["Zr", 0.7888, 0.8575, 0.751], ["O", 0.2894, 0.0667, 0.9033], ["Zr", 0.1817, 0.1729, 0.7462], ["Zr", 0.8487, 0.8343, 0.6842], ["Dy", 0.8119, 0.4686, 0.6862], ["O", 0.9047, 0.7881, 0.7254], ["O", 0.4746, 0.0106, 0.6546], ["O", 0.5055, 0.1098, 0.7133], ["O", 0.7028, 0.8304, 0.904], ["O", 0.0352, 0.0811, 0.8992], ["O", 0.4481, 0.0283, 0.7709], ["O", 0.9004, 0.8381, 0.7854], ["O", 0.7835, 0.1113, 0.6522], ["O", 0.5197, 0.9962, 0.9597], ["Dy", 0.2894, 0.9544, 0.8065], ["O", 0.5146, 0.1414, 0.8244], ["O", 0.2676, 0.3569, 0.7733], ["O", 0.1365, 0.7809, 0.7774], ["O", 0.9855, 0.9929, 0.6589], ["O", 0.3585, 0.635, 0.8871], ["O", 0.2535, 0.6479, 0.8258], ["O", 0.2237, 0.0986, 0.785], ["O", 0.6886, 0.8131, 0.6573], ["O", 0.7343, 0.5311, 0.8486], ["O", 0.6418, 0.7125, 0.7197], ["O", 0.998, 0.5992, 0.7197], ["Zr", 0.6357, 0.3631, 0.8199], ["O", 0.4608, 0.3289, 0.8482], ["Dy", 0.4635, 0.5301, 0.7499], ["Zr", 0.7715, 0.6951, 0.815], ["O", 0.0175, 0.5264, 0.9571], ["O", 0.8343, 0.5504, 0.9071], ["O", 0.3516, 0.6837, 0.6566], ["O", 0.0273, 0.0277, 0.9588], ["O", 0.8314, 0.6599, 0.6618], ["Dy", 0.9699, 0.1791, 0.6791], ["Dy", 0.6527, 0.9355, 0.8701], ["Dy", 0.477, 0.7135, 0.812], ["O", 0.0094, 0.6298, 0.8576], ["O", 0.7743, 0.535, 0.794], ["O", 0.7071, 0.8395, 0.9605], ["O", 0.1661, 0.813, 0.6596], ["O", 0.6912, 0.3106, 0.9612], ["O", 0.2712, 0.8918, 0.855], ["Dy", 0.4588, 0.1297, 0.8723], ["O", 0.4948, 0.3359, 0.7867], ["O", 0.6545, 0.2906, 0.896], ["Zr", 0.3109, 0.2747, 0.8144], ["O", 0.1545, 0.3309, 0.6558], ["Zr", 0.8659, 0.9871, 0.9313], ["Zr", 0.853, 0.4417, 0.8729], ["Zr", 0.2074, 0.693, 0.8656], ["O", 0.179, 0.0102, 0.7229], ["O", 0.1696, 0.7254, 0.9104], ["O", 0.1791, 0.3486, 0.9563], ["O", 0.2651, 0.8173, 0.7164]]}, "structure_after_r2scan": {"lattice_angstrom": [[9.567, 5.524, 0.0], [-9.567, 5.524, 0.0], [0.0, 0.0, 45.465]], "sites_fractional": [["Ga", 0.9926, 0.4944, 0.6182], ["Ga", 0.1612, 0.8271, 0.6184], ["Ga", 0.9981, 0.9985, 0.6172], ["Ga", 0.1624, 0.3345, 0.6157], ["Ga", 0.3334, 0.6678, 0.616], ["Ga", 0.3288, 0.1696, 0.618], ["Ga", 0.4993, 0.5042, 0.6187], ["Ga", 0.6689, 0.8341, 0.6166], ["Ga", 0.4925, 0.9988, 0.6159], ["Ga", 0.6599, 0.325, 0.6195], ["Ga", 0.8295, 0.6638, 0.6195], ["Ga", 0.8206, 0.159, 0.614], ["N", 0.1621, 0.6616, 0.6034], ["N", 0.3243, 0.9987, 0.6034], ["N", 0.1618, 0.1659, 0.6029], ["N", 0.3321, 0.5002, 0.6028], ["N", 0.5018, 0.8352, 0.6031], ["N", 0.4985, 0.3355, 0.6047], ["N", 0.6664, 0.6659, 0.6035], ["N", 0.8328, 0.9975, 0.6021], ["N", 0.658, 0.1643, 0.6016], ["N", 0.8263, 0.4964, 0.6047], ["N", 0.9955, 0.8297, 0.6043], ["N", 0.9915, 0.329, 0.6029], ["Ga", 0.1658, 0.666, 0.5604], ["Ga", 0.3315, 0.9999, 0.5604], ["Ga", 0.1661, 0.1662, 0.5601], ["Ga", 0.3339, 0.5002, 0.56], ["Ga", 0.5008, 0.834, 0.56], ["Ga", 0.5003, 0.3339, 0.5611], ["Ga", 0.6669, 0.6661, 0.5605], ["Ga", 0.8336, 0.9992, 0.5595], ["Ga", 0.6652, 0.1671, 0.5594], ["Ga", 0.8319, 0.4995, 0.5611], ["Ga", 0.9993, 0.8325, 0.5608], ["Ga", 0.9992, 0.3335, 0.5599], ["N", 0.0, 0.5, 0.5459], ["N", 0.1667, 0.8333, 0.5459], ["N", 0.0, 0.0, 0.5459], ["N", 0.1667, 0.3333, 0.5459], ["N", 0.3333, 0.6667, 0.5459], ["N", 0.3333, 0.1667, 0.5459], ["N", 0.5, 0.5, 0.5459], ["N", 0.6667, 0.8333, 0.5459], ["N", 0.5, 0.0, 0.5459], ["N", 0.6667, 0.3333, 0.5459], ["N", 0.8333, 0.6667, 0.5459], ["N", 0.8333, 0.1667, 0.5459], ["Ga", 0.0, 0.5, 0.5029], ["Ga", 0.1667, 0.8333, 0.5029], ["Ga", 0.0, 0.0, 0.5029], ["Ga", 0.1667, 0.3333, 0.5029], ["Ga", 0.3333, 0.6667, 0.5029], ["Ga", 0.3333, 0.1667, 0.5029], ["Ga", 0.5, 0.5, 0.5029], ["Ga", 0.6667, 0.8333, 0.5029], ["Ga", 0.5, 0.0, 0.5029], ["Ga", 0.6667, 0.3333, 0.5029], ["Ga", 0.8333, 0.6667, 0.5029], ["Ga", 0.8333, 0.1667, 0.5029], ["N", 0.1667, 0.6667, 0.4888], ["N", 0.3333, 1.0, 0.4888], ["N", 0.1667, 0.1667, 0.4888], ["N", 0.3333, 0.5, 0.4888], ["N", 0.5, 0.8333, 0.4888], ["N", 0.5, 0.3333, 0.4888], ["N", 0.6667, 0.6667, 0.4888], ["N", 0.8333, 1.0, 0.4888], ["N", 0.6667, 0.1667, 0.4888], ["N", 0.8333, 0.5, 0.4888], ["N", 0.0, 0.8333, 0.4888], ["N", 1.0, 0.3333, 0.4888], ["Ga", 0.1667, 0.6667, 0.4458], ["Ga", 0.3333, 1.0, 0.4458], ["Ga", 0.1667, 0.1667, 0.4458], ["Ga", 0.3333, 0.5, 0.4458], ["Ga", 0.5, 0.8333, 0.4458], ["Ga", 0.5, 0.3333, 0.4458], ["Ga", 0.6667, 0.6667, 0.4458], ["Ga", 0.8333, 1.0, 0.4458], ["Ga", 0.6667, 0.1667, 0.4458], ["Ga", 0.8333, 0.5, 0.4458], ["Ga", 0.0, 0.8333, 0.4458], ["Ga", 1.0, 0.3333, 0.4458], ["N", 0.0, 0.5, 0.4317], ["N", 0.1667, 0.8333, 0.4317], ["N", 0.0, 0.0, 0.4317], ["N", 0.1667, 0.3333, 0.4317], ["N", 0.3333, 0.6667, 0.4317], ["N", 0.3333, 0.1667, 0.4317], ["N", 0.5, 0.5, 0.4317], ["N", 0.6667, 0.8333, 0.4317], ["N", 0.5, 0.0, 0.4317], ["N", 0.6667, 0.3333, 0.4317], ["N", 0.8333, 0.6667, 0.4317], ["N", 0.8333, 0.1667, 0.4317], ["Ga", 0.0, 0.5, 0.3886], ["Ga", 0.1667, 0.8333, 0.3886], ["Ga", 0.0, 0.0, 0.3886], ["Ga", 0.1667, 0.3333, 0.3886], ["Ga", 0.3333, 0.6667, 0.3886], ["Ga", 0.3333, 0.1667, 0.3886], ["Ga", 0.5, 0.5, 0.3886], ["Ga", 0.6667, 0.8333, 0.3886], ["Ga", 0.5, 0.0, 0.3886], ["Ga", 0.6667, 0.3333, 0.3886], ["Ga", 0.8333, 0.6667, 0.3886], ["Ga", 0.8333, 0.1667, 0.3886], ["N", 0.1667, 0.6667, 0.3745], ["N", 0.3333, 1.0, 0.3745], ["N", 0.1667, 0.1667, 0.3745], ["N", 0.3333, 0.5, 0.3745], ["N", 0.5, 0.8333, 0.3745], ["N", 0.5, 0.3333, 0.3745], ["N", 0.6667, 0.6667, 0.3745], ["N", 0.8333, 1.0, 0.3745], ["N", 0.6667, 0.1667, 0.3745], ["N", 0.8333, 0.5, 0.3745], ["N", 0.0, 0.8333, 0.3745], ["N", 1.0, 0.3333, 0.3745], ["H", 0.3333, 1.0, 0.3521], ["H", 0.1667, 0.1667, 0.3521], ["H", 0.3333, 0.5, 0.3521], ["H", 0.5, 0.8333, 0.3521], ["H", 0.6667, 0.6667, 0.3521], ["H", 0.6667, 0.1667, 0.3521], ["H", 0.8333, 0.5, 0.3521], ["H", 0.0, 0.8333, 0.3521], ["H", 1.0, 0.3333, 0.3521], ["Ga", 0.0023, 0.5041, 0.9977], ["Ga", 0.1673, 0.8358, 0.0025], ["Ga", 0.008, 0.006, 0.9992], ["Ga", 0.1702, 0.3384, 0.9977], ["Ga", 0.3367, 0.6693, 0.9985], ["Ga", 0.3412, 0.1678, 0.9985], ["Ga", 0.5018, 0.5021, 0.0003], ["Ga", 0.6769, 0.8384, 0.001], ["Ga", 0.506, 0.0009, 1.0], ["Ga", 0.6727, 0.3315, 0.0014], ["Ga", 0.8315, 0.6652, 0.0014], ["Ga", 0.8381, 0.1651, 0.9987], ["N", 0.17, 0.668, 0.0135], ["N", 0.3384, 0.0013, 0.0142], ["N", 0.1749, 0.1729, 0.0128], ["N", 0.3348, 0.5025, 0.0135], ["N", 0.5049, 0.8333, 0.0134], ["N", 0.5051, 0.3353, 0.0136], ["N", 0.6679, 0.668, 0.0149], ["N", 0.8421, 0.0041, 0.0146], ["N", 0.6726, 0.1648, 0.0145], ["N", 0.8382, 0.5012, 0.0145], ["N", 0.9989, 0.8356, 0.0143], ["N", 0.0022, 0.3364, 0.0121], ["Ga", 0.1671, 0.666, 0.0567], ["Ga", 0.3346, 0.001, 0.0571], ["Ga", 0.1681, 0.1681, 0.0562], ["Ga", 0.3331, 0.5002, 0.0565], ["Ga", 0.5002, 0.8329, 0.0566], ["Ga", 0.5003, 0.3334, 0.0567], ["Ga", 0.6666, 0.6667, 0.0574], ["Ga", 0.8348, 0.001, 0.0571], ["Ga", 0.6677, 0.166, 0.0571], ["Ga", 0.8346, 0.5001, 0.0571], ["Ga", 0.9992, 0.8341, 0.0572], ["Ga", 0.0003, 0.3339, 0.0559], ["N", 0.0, 0.5, 0.0712], ["N", 0.1667, 0.8333, 0.0712], ["N", 0.0, 0.0, 0.0712], ["N", 0.1667, 0.3333, 0.0712], ["N", 0.3333, 0.6667, 0.0712], ["N", 0.3333, 0.1667, 0.0712], ["N", 0.5, 0.5, 0.0712], ["N", 0.6667, 0.8333, 0.0712], ["N", 0.5, 0.0, 0.0712], ["N", 0.6667, 0.3333, 0.0712], ["N", 0.8333, 0.6667, 0.0712], ["N", 0.8333, 0.1667, 0.0712], ["Ga", 0.0, 0.5, 0.1142], ["Ga", 0.1667, 0.8333, 0.1142], ["Ga", 0.0, 0.0, 0.1142], ["Ga", 0.1667, 0.3333, 0.1142], ["Ga", 0.3333, 0.6667, 0.1142], ["Ga", 0.3333, 0.1667, 0.1142], ["Ga", 0.5, 0.5, 0.1142], ["Ga", 0.6667, 0.8333, 0.1142], ["Ga", 0.5, 0.0, 0.1142], ["Ga", 0.6667, 0.3333, 0.1142], ["Ga", 0.8333, 0.6667, 0.1142], ["Ga", 0.8333, 0.1667, 0.1142], ["N", 0.1667, 0.6667, 0.1283], ["N", 0.3333, 1.0, 0.1283], ["N", 0.1667, 0.1667, 0.1283], ["N", 0.3333, 0.5, 0.1283], ["N", 0.5, 0.8333, 0.1283], ["N", 0.5, 0.3333, 0.1283], ["N", 0.6667, 0.6667, 0.1283], ["N", 0.8333, 1.0, 0.1283], ["N", 0.6667, 0.1667, 0.1283], ["N", 0.8333, 0.5, 0.1283], ["N", 0.0, 0.8333, 0.1283], ["N", 1.0, 0.3333, 0.1283], ["Ga", 0.1667, 0.6667, 0.1714], ["Ga", 0.3333, 1.0, 0.1714], ["Ga", 0.1667, 0.1667, 0.1714], ["Ga", 0.3333, 0.5, 0.1714], ["Ga", 0.5, 0.8333, 0.1714], ["Ga", 0.5, 0.3333, 0.1714], ["Ga", 0.6667, 0.6667, 0.1714], ["Ga", 0.8333, 1.0, 0.1714], ["Ga", 0.6667, 0.1667, 0.1714], ["Ga", 0.8333, 0.5, 0.1714], ["Ga", 0.0, 0.8333, 0.1714], ["Ga", 1.0, 0.3333, 0.1714], ["N", 0.0, 0.5, 0.1855], ["N", 0.1667, 0.8333, 0.1855], ["N", 0.0, 0.0, 0.1855], ["N", 0.1667, 0.3333, 0.1855], ["N", 0.3333, 0.6667, 0.1855], ["N", 0.3333, 0.1667, 0.1855], ["N", 0.5, 0.5, 0.1855], ["N", 0.6667, 0.8333, 0.1855], ["N", 0.5, 0.0, 0.1855], ["N", 0.6667, 0.3333, 0.1855], ["N", 0.8333, 0.6667, 0.1855], ["N", 0.8333, 0.1667, 0.1855], ["Ga", 0.0, 0.5, 0.2285], ["Ga", 0.1667, 0.8333, 0.2285], ["Ga", 0.0, 0.0, 0.2285], ["Ga", 0.1667, 0.3333, 0.2285], ["Ga", 0.3333, 0.6667, 0.2285], ["Ga", 0.3333, 0.1667, 0.2285], ["Ga", 0.5, 0.5, 0.2285], ["Ga", 0.6667, 0.8333, 0.2285], ["Ga", 0.5, 0.0, 0.2285], ["Ga", 0.6667, 0.3333, 0.2285], ["Ga", 0.8333, 0.6667, 0.2285], ["Ga", 0.8333, 0.1667, 0.2285], ["N", 0.1667, 0.6667, 0.2426], ["N", 0.3333, 1.0, 0.2426], ["N", 0.1667, 0.1667, 0.2426], ["N", 0.3333, 0.5, 0.2426], ["N", 0.5, 0.8333, 0.2426], ["N", 0.5, 0.3333, 0.2426], ["N", 0.6667, 0.6667, 0.2426], ["N", 0.8333, 1.0, 0.2426], ["N", 0.6667, 0.1667, 0.2426], ["N", 0.8333, 0.5, 0.2426], ["N", 0.0, 0.8333, 0.2426], ["N", 1.0, 0.3333, 0.2426], ["H", 0.3333, 1.0, 0.265], ["H", 0.1667, 0.1667, 0.265], ["H", 0.3333, 0.5, 0.265], ["H", 0.5, 0.8333, 0.265], ["H", 0.6667, 0.6667, 0.265], ["H", 0.6667, 0.1667, 0.265], ["H", 0.8333, 0.5, 0.265], ["H", 0.0, 0.8333, 0.265], ["H", 1.0, 0.3333, 0.265], ["O", 0.3573, 0.5611, 0.7094], ["O", 0.663, 0.2989, 0.6602], ["O", 0.1483, 0.8428, 0.9624], ["Dy", 0.9715, 0.0462, 0.813], ["O", 0.6837, 0.4033, 0.7296], ["Zr", 0.6696, 0.111, 0.807], ["O", 0.8196, 0.6399, 0.9609], ["O", 0.2378, 0.3661, 0.8933], ["Dy", 0.6796, 0.1629, 0.9314], ["O", 0.3637, 0.4983, 0.8255], ["O", 0.9644, 0.8349, 0.9097], ["O", 0.7736, 0.3166, 0.8376], ["Dy", 0.3309, 0.9552, 0.9341], ["O", 0.8342, 0.1381, 0.9578], ["Dy", 0.305, 0.0079, 0.6821], ["O", 0.1116, 0.2765, 0.8255], ["Dy", 0.1041, 0.9539, 0.8732], ["O", 0.8099, 0.1177, 0.8995], ["Dy", 0.5291, 0.6943, 0.9355], ["O", 0.3992, 0.3177, 0.7272], ["Zr", 0.6387, 0.1089, 0.6841], ["O", 0.8147, 0.0875, 0.8362], ["O", 0.5146, 0.0076, 0.8977], ["O", 0.6891, 0.2807, 0.7798], ["O", 0.6335, 0.7099, 0.7818], ["O", 0.3422, 0.6713, 0.957], ["O", 0.9831, 0.3849, 0.7714], ["Dy", 0.1734, 0.4762, 0.7967], ["O", 0.623, 0.7224, 0.8453], ["O", 0.3473, 0.1562, 0.9579], ["O", 0.3705, 0.6624, 0.7691], ["O", 0.9044, 0.8586, 0.8447], ["O", 0.3178, 0.1848, 0.6583], ["Zr", 0.4058, 0.4998, 0.8706], ["Dy", 0.9096, 0.199, 0.7454], ["Dy", 0.4243, 0.8593, 0.7433], ["O", 0.0134, 0.4338, 0.8874], ["O", 0.9817, 0.4907, 0.6589], ["O", 0.5116, 0.5158, 0.9598], ["Dy", 0.2085, 0.2018, 0.9316], ["O", 0.8528, 0.9965, 0.7131], ["Zr", 0.5079, 0.7109, 0.6838], ["O", 0.8255, 0.2478, 0.7062], ["O", 0.4932, 0.5303, 0.6592], ["O", 0.5575, 0.552, 0.901], ["Dy", 0.8598, 0.4793, 0.7594], ["Dy", 0.004, 0.2423, 0.8715], ["O", 0.5326, 0.9354, 0.8285], ["Dy", 0.7724, 0.709, 0.8827], ["Zr", 0.0916, 0.8086, 0.7356], ["Zr", 0.5188, 0.2339, 0.7508], ["O", 0.1138, 0.2609, 0.716], ["O", 0.1851, 0.0798, 0.8279], ["Dy", 0.1652, 0.6346, 0.6832], ["Dy", 0.17, 0.5165, 0.9288], ["O", 0.7438, 0.02, 0.7732], ["O", 0.552, 0.9021, 0.7031], ["Dy", 0.6445, 0.4533, 0.9354], ["Zr", 0.9943, 0.6998, 0.9364], ["O", 0.0143, 0.0945, 0.766], ["Dy", 0.3249, 0.3623, 0.6837], ["Zr", 0.7879, 0.8631, 0.7513], ["O", 0.2899, 0.0883, 0.9011], ["Zr", 0.1972, 0.1792, 0.7445], ["Zr", 0.8432, 0.836, 0.6846], ["Dy", 0.806, 0.4752, 0.6865], ["O", 0.8986, 0.7879, 0.7259], ["O", 0.4768, 0.0117, 0.6558], ["O", 0.493, 0.1108, 0.7151], ["O", 0.704, 0.8427, 0.9042], ["O", 0.0326, 0.0937, 0.898], ["O", 0.4866, 0.027, 0.774], ["O", 0.9006, 0.8491, 0.7855], ["O", 0.7782, 0.1158, 0.6534], ["O", 0.5124, 0.0028, 0.9595], ["Dy", 0.3068, 0.9711, 0.8064], ["O", 0.5099, 0.1599, 0.8238], ["O", 0.2621, 0.3621, 0.7731], ["O", 0.1766, 0.8128, 0.7728], ["O", 0.9814, 0.9949, 0.659], ["O", 0.3601, 0.6511, 0.8851], ["O", 0.2499, 0.6649, 0.8254], ["O", 0.3153, 0.1432, 0.7763], ["O", 0.6857, 0.8201, 0.6578], ["O", 0.7298, 0.5421, 0.8484], ["O", 0.6422, 0.7179, 0.7194], ["O", 0.9938, 0.5997, 0.7195], ["Zr", 0.6377, 0.3792, 0.8184], ["O", 0.4493, 0.3376, 0.8479], ["Dy", 0.4646, 0.5349, 0.7511], ["Zr", 0.7688, 0.7061, 0.8145], ["O", 0.0173, 0.5336, 0.9565], ["O", 0.8319, 0.5648, 0.9069], ["O", 0.3501, 0.6884, 0.6565], ["O", 0.0237, 0.0359, 0.9583], ["O", 0.8287, 0.6645, 0.6618], ["Dy", 0.9681, 0.1809, 0.6783], ["Dy", 0.6497, 0.9489, 0.8711], ["Dy", 0.4732, 0.7256, 0.813], ["O", 0.0092, 0.6508, 0.8588], ["O", 0.7964, 0.5587, 0.7948], ["O", 0.7051, 0.8473, 0.9605], ["O", 0.1622, 0.8124, 0.6589], ["O", 0.684, 0.319, 0.9615], ["O", 0.2731, 0.9111, 0.8553], ["Dy", 0.4664, 0.1494, 0.8723], ["O", 0.5124, 0.3922, 0.7868], ["O", 0.6541, 0.3057, 0.897], ["Zr", 0.3124, 0.2873, 0.8121], ["O", 0.153, 0.3385, 0.656], ["Zr", 0.8618, 0.9994, 0.9316], ["Zr", 0.8513, 0.4577, 0.8725], ["Zr", 0.2083, 0.7106, 0.8658], ["O", 0.1728, 0.0108, 0.7202], ["O", 0.1765, 0.7366, 0.911], ["O", 0.1742, 0.3548, 0.9567], ["O", 0.2569, 0.818, 0.7134]]}, "definitions": "The barrier for holes is the channel's valence edge less the insulator's, and that for electrons is the insulator's conduction edge less the channel's. By our own rule, the glass's valence edge passes over one filled level for every 20 anions, which in oxides usually puts it 0.2 to 0.7 eV under the highest, and with nitrogen can put it further. Its conduction edge passes over up to as many empty levels that are spread over fewer than ten atoms.", "run_times": ["r²SCAN and HSE06 on the channel's crystal in our DFT code (4 atoms): 11 s on 16 vCPUs (Intel Xeon).", "melt, quench and vibrations of the glass with PET-MAD, 6 runs (100 atoms): 1,843 to 2,062 s each on 4 vCPUs (AMD EPYC).", "r²SCAN relaxation of the glass in our DFT code, 6 runs (100 atoms): 295 to 882 s each on 16 vCPUs (Intel Xeon).", "levels of the glass in our DFT code, once with HSE06 and twice with dielectric-dependent PBE0, 6 runs (100 atoms): 363 to 774 s each on 16 vCPUs (Intel Xeon).", "melt and quench of the insulator on the channel with PET-MAD, 10 runs (285 atoms): 1,331 to 2,233 s each on 16 vCPUs (AMD EPYC).", "r²SCAN relaxation of the stack in our DFT code, 10 runs (375 atoms): 444 to 1,521 s each on 16 vCPUs (Intel Xeon)."]}